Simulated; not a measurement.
{"formula": "Y5Ir2", "space_group": "C2/c", "property": "Mössbauer parameters", "of": {"nucleus": "193Ir"}, "method": {"name": "r²SCAN", "program": "dft", "known_error": "These runs use's own PAW data, which differ from the ground state's."}, "notes": ["Spin–orbit coupling is left out, which can move the gradients at and beside Ir. In our tests it moved some heavy elements' by next to nothing, and Bi's in Bi₂Se₃ by over half."], "values": {"sites": {"Ir": {"isomer_shift_mm_per_s": 2.68, "quadrupole_splitting_mm_per_s": 3.57, "Vzz_1e21_V_per_m2": 22.6, "asymmetry": 0.39, "Vzz_axis": "towards a neighbouring Y"}}}, "structure": {"cell": {"a": 15.762, "b": 6.543, "c": 7.217, "beta": 96.72}, "sites": [["Y", "4e", 0, 0.0694, 0.25], ["Y", "8f", 0.092, 0.3832, 0.9158], ["Y", "8f", 0.2192, 0.0652, 0.3204], ["Ir", "8f", 0.1094, 0.2179, 0.5738]], "relaxed_in": "r²SCAN", "starting_structure": "a calculated one from the Materials Project"}, "ground_state": {"method": "r²SCAN", "program": "dft", "energy_above_hull_meV_per_atom": 0, "magnetic_order": "none"}, "notes_on_the_results": {"notes": ["The parameters are for atoms at rest. Velocities are for the γ ray of 73 keV. The splitting has the sign of eQVzz, for the ground level's tabulated quadrupole moment Q of +751 mb (Stone, IAEA, INDC(NDS)-0833, 2021).", "By Löwdin's projections in the DFT code, Ir's d orbitals hold 8.16 electrons, and dxy + dx²−y² − (dxz + dyz)/2 − dz² is +0.01, with z along the axis of Vzz. These counts move charge from anions to cations, so they compare only between sites with like neighbours, and to about 0.03 electron. A positive imbalance makes Vzz more positive, but uneven p orbitals, which aren't counted, often outweigh it.", "The isomer shift is against Ir metal, from the density at the nucleus by a straight line that is fitted to the measured shifts of 7 sites. So few sites make the known error itself unsure, and five of them are complex ions, which we calculated in salts of our own choice."]}, "run_times": {"this_property": ["r²SCAN single point with electric field gradients (14 atoms, 540 k-points): 32 s on 16 vCPUs (Intel Xeon).", "r²SCAN single point with electric field gradients on a coarser k-mesh as a check (14 atoms, 240 k-points): 2.1 min on 4 vCPUs (Intel Xeon).", "r²SCAN single point (14 atoms, 240 k-points): 26 s on 16 vCPUs (AMD EPYC).", "Together these used 24 vCPU-minutes."]}}